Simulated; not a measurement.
{"formula": "Fr3ICl2", "space_group": "P-3m1", "property": "refractive index and optical absorption", "method": {"name": "r²SCAN with spin–orbit coupling, by independent particles, with the shift that would give HSE06's gap without the coupling, and without excitons, local fields or phonons", "program": "dft", "known_error": "In our tests it missed 15 measured gaps of compounds of Tl, Pb or Bi by 0.4 eV on average, mostly too low, and eight refractive indices were 4% too high."}, "notes": ["Each transition is smeared by 0.1 eV, which limits how well an onset is placed.", "The onsets rest on HSE06's gap, which is too narrow in such halides, and leave out excitons, which lower a real edge and so take back part of that error. In our tests on five, that gap lay from 1.5 eV under the measured edge of absorption to 0.3 above it.", "The remaining notes are on the crystal's structure and ground state.", "Nearly all the compounds of Fr from which the hull is built are copies of like elements' compounds, so a missing competing phase is likelier than usual.", "The gap of a halide in r²SCAN+rVV10 is typically 25 to 35% too narrow, by our tests.", "With spin–orbit coupling a gap in r²SCAN+rVV10 is usually too narrow, so it needn't be nearer the real one than the gap without."], "caution": "The crystal's structure or ground state is in some doubt; see the notes after the results.", "structure": {"cell": {"a": 5.174, "c": 12.604}, "sites": [["Fr", "1a", 0, 0, 0], ["Fr", "2d", "1/3", "2/3", 0.3052], ["I", "1b", 0, 0, 0.5], ["Cl", "2d", "1/3", "2/3", 0.8476]], "relaxed_in": "r²SCAN+rVV10", "starting_structure": "a guess, made by putting other elements into another crystal's structure, with its cell estimated from like compounds, by learned potentials and a fit to DFT's volumes"}, "values": {"refractive_index_at_long_wavelengths": 1.67, "electronic_permittivity": 2.8, "refractive_index_at_589_nm": 1.7, "refractive_index_at_589_nm_by_polarisation": {"across c": 1.7, "along c": 1.71}, "birefringence_at_long_wavelengths": 0.009, "birefringence_at_589_nm": 0.01, "abbe_number": 33, "onset_of_direct_absorption_at_1_per_μm_eV": 4.46, "onset_above_band_gap_eV": 0.22, "onset_of_direct_absorption_at_10_per_μm_eV": 5.64, "direct_absorption_at_589_nm_per_μm": 0, "efficiency_of_an_ideal_solar_cell_0.5_μm_thick_by_direct_absorption_percent": 0.0}, "ground_state": {"method": "r²SCAN+rVV10", "program": "dft", "energy_above_hull_meV_per_atom": 57, "magnetic_order": "none"}, "notes_on_the_results": {"notes": ["Every transition is moved up by 0.46 eV, which without the coupling would make the least direct gap 4.54 eV, as in HSE06. The coupling narrows r²SCAN's least direct gap by 0.31 eV, to 3.78 eV, which the shift makes 4.24 eV. It narrows r²SCAN's band gap by 0.31 eV, and the same change turns the 4.54 eV in HSE06 into 4.24 eV.", "Some polarisation reaches 1 per μm at 4.39 eV, and at 4.52 eV all of them do, a spread of 0.14 eV. By axis, it is first reached at 4.39 eV across c and 4.52 eV along c.", "Up to 11 eV, the mean ε₂, smoothed by 0.1 eV, has peaks of 3.2 at 8.4 eV and 2.8 at 9.3 eV.", "Without the coupling, by the same functional and shift, absorption would reach 1 per μm at 4.67 eV, which is 0.13 eV above its band gap of 4.54 eV; the spread between polarisations would be 0.32 eV; the index at 589 nm would be 1.70; the Abbe number would be 34.3; a film's efficiency would be 0.0%.", "The remaining notes are on the crystal's structure and ground state.", "Started from a learned potential's guess instead, DFT relaxes the crystal into another form, with space group P-3m1 and 41.28 Å³ per atom, which is 22 meV per atom lower, and which the energy above the hull doesn't count."]}, "run_times": {"this_property": ["r²SCAN single point, 2 runs (6 atoms): 8 s (50 k-points) and 8 s (144 k-points) on 4 vCPUs (AMD EPYC).", "r²SCAN single point with band energies, 2 runs (6 atoms, 50 k-points): 6 s (bands at 3 k-points) and 10 s (bands at 51 k-points) on 4 vCPUs.", "HSE06 single point with band energies (6 atoms, 36 k-points, bands at 3 k-points): 12 s on 16 vCPUs (AMD EPYC).", "r²SCAN+SOC single point with band energies (6 atoms, 50 k-points, with a search for the band edges over many further k-points): 32 s on 16 vCPUs (AMD EPYC).", "r²SCAN+SOC single point with independent-particle optics (6 atoms, 81 k-points, 5,184-point k-mesh for the optics, 96 empty bands): 30 min on 32 vCPUs (Intel Xeon).", "r²SCAN single point with independent-particle optics (6 atoms, 81 k-points, 5,184-point k-mesh for the optics, 48 empty bands): 2.8 min on 16 vCPUs (Intel Xeon).", "r²SCAN single point with independent-particle optics (6 atoms, 72 k-points, 48 empty bands, k·p interpolation between the k-points): 3.5 min on 4 vCPUs (AMD EPYC).", "Together these used 17 vCPU-hours."]}}